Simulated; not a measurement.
{"material": "amorphous Zn₀.₉Hf₀.₁O₀.₈N₀.₂ on Ge", "family": "amorphous insulators on silicon, germanium and other cubic channels", "design": {"channel": "Ge", "host": "Zn", "guest": "Hf", "share": 0.1, "nitrogen": 0.2}, "what": "one cell of amorphous Zn₀.₉Hf₀.₁O₀.₈N₀.₂", "formula": "Hf7Zn63N14O56", "method": "Quenched from the melt with the learned potential PET-MAD, which also gave the vibrations, and relaxed with its cell in r²SCAN (our DFT code). The gap with vibrations is from one snapshot, so its difference from the gap at rest is noisy. A gap is at Γ. It passes over one filled level for every 20 anions, and up to as many empty ones that are spread over fewer than ten atoms. The optical permittivity is from r²SCAN in VASP.", "check_against_measurements": {"summary": "This method failed its check, against internal photoemission from one group on 12 channels and photoemission from seven groups on silicon. Between channels, a change in the insulator's conduction edge over the channel's valence edge was 0.68 eV off (root mean square), where 0.5 was allowed and predicting no change gives 0.70. A change of insulator was 0.69 eV off for electrons, against 0.64, and 0.87 for holes, against 0.92. Without silica, both were about twice as far off as predicting no change. Against internal photoemission, the conduction edges of insulators other than silica lay 0.5 eV too low on silicon, on average, and 0.5 eV too high on germanium. Barriers for holes were 0.7 eV too high on average, and Al₂O₃'s and HfO₂'s on silicon 0.9 to 2.3 eV too high. Nine of the alloy channels weren't compared, SiGe among them. The channel's gap, which the barrier for electrons subtracts, is unchecked, as are the density, the permittivity and the bonds.", "properties": {}}, "caveats": ["By our own rule, a cell is partly crystallised if its cations' strongest Bragg peak is over half a perfect crystal's. Glassy ones have 0.15 to 0.4 of it, and some lie between.", "The hybrid's gaps of these glasses can miss those of real films by about 2 eV either way. Silica's is 9.9 eV against a measured 8.9 (Afanas'ev and Stesmans, 2000)."], "quench_ps": 15.0, "partly_crystallised": false, "density_g_cm3": 5.559, "optical_permittivity_zz": 4.377, "gap_ev": {"r2scan": 1.484, "hse06": 2.528, "dielectric_dependent_pbe0": 3.064, "dielectric_dependent_pbe0_with_vibrations": 2.933}, "cations": {"Hf": {"anions_around": 5.714, "median_bond_angstrom": 2.105}, "Zn": {"anions_around": 3.603, "median_bond_angstrom": 1.973}}, "largest_force_left_ev_angstrom": 0.057, "structure_from_learned_potential": {"lattice_angstrom": [[12.536, 0.0, 0.0], [0.0, 12.536, 0.0], [0.0, 0.0, 12.536]], "sites_fractional": [["O", 0.766, 0.7124, 0.1474], ["Zn", 0.2079, 0.3739, 0.9666], ["Zn", 0.3237, 0.938, 0.7991], ["Hf", 0.2478, 0.4958, 0.3207], ["Zn", 0.2827, 0.2111, 0.3709], ["Zn", 0.9526, 0.0047, 0.3389], ["Hf", 0.7498, 0.9267, 0.0676], ["Zn", 0.8301, 0.4364, 0.3125], ["O", 0.4879, 0.7008, 0.5553], ["O", 0.4284, 0.2063, 0.0723], ["O", 0.1346, 0.1959, 0.8893], ["O", 0.5574, 0.9104, 0.5048], ["O", 0.9973, 0.2634, 0.5019], ["O", 0.7535, 0.7392, 0.8116], ["Zn", 0.7561, 0.0684, 0.2454], ["Zn", 0.0493, 0.806, 0.3727], ["Zn", 0.313, 0.0898, 0.5896], ["Zn", 0.432, 0.3173, 0.555], ["O", 0.6273, 0.1212, 0.7221], ["O", 0.6024, 0.3378, 0.263], ["Zn", 0.7716, 0.2182, 0.0142], ["Zn", 0.6213, 0.7016, 0.0698], ["O", 0.4287, 0.9472, 0.3174], ["O", 0.1861, 0.8135, 0.3013], ["Zn", 0.6508, 0.4577, 0.4588], ["Hf", 0.4459, 0.846, 0.6077], ["N", 0.3564, 0.4222, 0.2162], ["O", 0.887, 0.5056, 0.8148], ["O", 0.0043, 0.1242, 0.2559], ["Zn", 0.0833, 0.3843, 0.2014], ["Zn", 0.858, 0.7896, 0.2546], ["Hf", 0.6558, 0.2303, 0.3971], ["O", 0.844, 0.8913, 0.6754], ["O", 0.4744, 0.5516, 0.7976], ["Zn", 0.2399, 0.5254, 0.6034], ["O", 0.1424, 0.757, 0.0591], ["Zn", 0.4815, 0.118, 0.7432], ["O", 0.9752, 0.7579, 0.852], ["O", 0.2198, 0.1089, 0.4712], ["O", 0.5727, 0.5771, 0.1801], ["N", 0.1399, 0.2965, 0.0909], ["Zn", 0.8526, 0.3588, 0.8098], ["O", 0.1465, 0.511, 0.9364], ["O", 0.6116, 0.8674, 0.1191], ["Zn", 0.3043, 0.2842, 0.1603], ["Zn", 0.4267, 0.8069, 0.0372], ["O", 0.51, 0.5025, 0.4139], ["O", 0.8985, 0.8764, 0.0146], ["Zn", 0.4592, 0.3775, 0.3248], ["Zn", 0.6694, 0.2446, 0.6459], ["N", 0.3491, 0.9347, 0.0731], ["Zn", 0.555, 0.5599, 0.9236], ["Zn", 0.0267, 0.6075, 0.2791], ["Zn", 0.4821, 0.621, 0.3159], ["O", 0.3733, 0.0953, 0.8627], ["O", 0.3665, 0.6849, 0.1221], ["O", 0.6037, 0.1133, 0.2756], ["Zn", 0.1807, 0.9532, 0.4704], ["Zn", 0.8472, 0.6321, 0.4593], ["Zn", 0.0699, 0.3845, 0.4349], ["O", 0.7874, 0.4543, 0.1636], ["Hf", 0.2676, 0.1986, 0.8015], ["Zn", 0.3045, 0.775, 0.3978], ["Zn", 0.0996, 0.1697, 0.5552], ["O", 0.1938, 0.3387, 0.3434], ["Zn", 0.2391, 0.7339, 0.1853], ["O", 0.4028, 0.9971, 0.6718], ["O", 0.9713, 0.3781, 0.3062], ["O", 0.9665, 0.607, 0.0336], ["Hf", 0.867, 0.8779, 0.8359], ["N", 0.3237, 0.3392, 0.8679], ["O", 0.4275, 0.252, 0.4111], ["Zn", 0.1262, 0.149, 0.1665], ["Zn", 0.7284, 0.7823, 0.6627], ["O", 0.3324, 0.6326, 0.3515], ["Zn", 0.53, 0.028, 0.4003], ["Hf", 0.6362, 0.4272, 0.129], ["O", 0.501, 0.4524, 0.0257], ["Zn", 0.957, 0.8988, 0.5795], ["O", 0.1918, 0.9464, 0.8688], ["Zn", 0.0405, 0.5761, 0.5678], ["O", 0.7482, 0.083, 0.0844], ["N", 0.9394, 0.7011, 0.3476], ["O", 0.7677, 0.35, 0.4313], ["Zn", 0.4319, 0.6928, 0.8216], ["O", 0.1706, 0.1176, 0.6828], ["N", 0.5268, 0.7325, 0.9447], ["O", 0.8054, 0.3051, 0.6784], ["O", 0.0884, 0.8555, 0.6628], ["Zn", 0.1307, 0.5912, 0.0651], ["Zn", 0.7819, 0.603, 0.8603], ["Zn", 0.6895, 0.6472, 0.2692], ["O", 0.1008, 0.0147, 0.0764], ["N", 0.2976, 0.8612, 0.521], ["O", 0.7982, 0.1651, 0.353], ["Zn", 0.9702, 0.9725, 0.1326], ["Zn", 0.4089, 0.5388, 0.1261], ["Zn", 0.0057, 0.5297, 0.8969], ["O", 0.2713, 0.1417, 0.2289], ["N", 0.0267, 0.9386, 0.4523], ["Zn", 0.829, 0.5793, 0.0853], ["Zn", 0.9083, 0.141, 0.8439], ["Zn", 0.2131, 0.7691, 0.6078], ["Zn", 0.5309, 0.8673, 0.2441], ["O", 0.9225, 0.5056, 0.5226], ["O", 0.5939, 0.3257, 0.5384], ["Zn", 0.3875, 0.0689, 0.0149], ["Zn", 0.8699, 0.3618, 0.5533], ["Zn", 0.6291, 0.0037, 0.6189], ["Zn", 0.0837, 0.0511, 0.928], ["O", 0.7001, 0.5531, 0.9846], ["O", 0.1543, 0.5123, 0.4623], ["Zn", 0.5613, 0.1968, 0.1555], ["O", 0.623, 0.1112, 0.4961], ["Zn", 0.0262, 0.2674, 0.9912], ["N", 0.9676, 0.0113, 0.8264], ["Zn", 0.6169, 0.8224, 0.8541], ["Zn", 0.9976, 0.7577, 0.0071], ["O", 0.6441, 0.2852, 0.0525], ["Zn", 0.6131, 0.762, 0.4723], ["Zn", 0.3345, 0.0026, 0.2128], ["Zn", 0.4511, 0.5573, 0.5528], ["N", 0.3657, 0.4479, 0.6107], ["O", 0.3597, 0.7961, 0.7445], ["Zn", 0.3777, 0.4387, 0.7639], ["O", 0.3736, 0.2146, 0.6696], ["N", 0.8872, 0.2624, 0.9263], ["Zn", 0.0968, 0.9856, 0.7391], ["O", 0.743, 0.5526, 0.3717], ["Zn", 0.2068, 0.8956, 0.0214], ["N", 0.1376, 0.5408, 0.2111], ["Zn", 0.4333, 0.327, 0.9744], ["O", 0.5922, 0.8644, 0.7046], ["O", 0.7441, 0.7187, 0.5304], ["N", 0.1476, 0.637, 0.6521], ["Zn", 0.9377, 0.2285, 0.3484], ["O", 0.5781, 0.7442, 0.3242], ["N", 0.8498, 0.9394, 0.2261], ["O", 0.7264, 0.927, 0.9091], ["Zn", 0.0708, 0.719, 0.7508]]}, "structure_after_r2scan": {"lattice_angstrom": [[12.571, -0.008, -0.018], [-0.008, 12.073, 0.4], [-0.018, 0.4, 12.73]], "sites_fractional": [["O", 0.7661, 0.7265, 0.1423], ["Zn", 0.2142, 0.3744, 0.9601], ["Zn", 0.3159, 0.9292, 0.7991], ["Hf", 0.2611, 0.4967, 0.3335], ["Zn", 0.2714, 0.1959, 0.3672], ["Zn", 0.9534, 0.0115, 0.3282], ["Hf", 0.7469, 0.9101, 0.0687], ["Zn", 0.8335, 0.4491, 0.3181], ["O", 0.492, 0.7116, 0.549], ["O", 0.4344, 0.2022, 0.0788], ["O", 0.1358, 0.2076, 0.8919], ["O", 0.5382, 0.9438, 0.5011], ["O", 0.9891, 0.2635, 0.5024], ["O", 0.748, 0.7367, 0.8058], ["Zn", 0.7525, 0.0591, 0.2415], ["Zn", 0.0619, 0.8075, 0.3621], ["Zn", 0.3089, 0.0985, 0.5955], ["Zn", 0.4377, 0.3135, 0.554], ["O", 0.6209, 0.1189, 0.7294], ["O", 0.6054, 0.3313, 0.2683], ["Zn", 0.7713, 0.2127, 0.0154], ["Zn", 0.6107, 0.6978, 0.066], ["O", 0.4103, 0.9332, 0.3146], ["O", 0.1975, 0.834, 0.2852], ["Zn", 0.644, 0.4552, 0.4446], ["Hf", 0.4396, 0.8532, 0.6046], ["N", 0.3546, 0.409, 0.229], ["O", 0.891, 0.5126, 0.8112], ["O", 0.0157, 0.1414, 0.2605], ["Zn", 0.105, 0.3808, 0.2112], ["Zn", 0.871, 0.7854, 0.2554], ["Hf", 0.6768, 0.2167, 0.4008], ["O", 0.8479, 0.8916, 0.6764], ["O", 0.4908, 0.5436, 0.7931], ["Zn", 0.2386, 0.5242, 0.6033], ["O", 0.1465, 0.7498, 0.0597], ["Zn", 0.4784, 0.1142, 0.7534], ["O", 0.9745, 0.7504, 0.8523], ["O", 0.2084, 0.1099, 0.4844], ["O", 0.5801, 0.5796, 0.1796], ["N", 0.144, 0.3034, 0.0905], ["Zn", 0.8523, 0.3628, 0.809], ["O", 0.1463, 0.5169, 0.9372], ["O", 0.5983, 0.8631, 0.1094], ["Zn", 0.3129, 0.2739, 0.1618], ["Zn", 0.4245, 0.8011, 0.0367], ["O", 0.5027, 0.4999, 0.3965], ["O", 0.9008, 0.8733, 0.011], ["Zn", 0.4637, 0.3548, 0.33], ["Zn", 0.6799, 0.2334, 0.6375], ["N", 0.345, 0.9253, 0.079], ["Zn", 0.5569, 0.556, 0.9247], ["Zn", 0.031, 0.5817, 0.297], ["Zn", 0.473, 0.6349, 0.2956], ["O", 0.3709, 0.0899, 0.8712], ["O", 0.3793, 0.6801, 0.1502], ["O", 0.603, 0.1009, 0.2909], ["Zn", 0.1673, 0.951, 0.484], ["Zn", 0.8417, 0.647, 0.4601], ["Zn", 0.0736, 0.384, 0.4432], ["O", 0.7906, 0.4558, 0.1726], ["Hf", 0.2692, 0.2004, 0.8052], ["Zn", 0.3213, 0.8026, 0.3884], ["Zn", 0.0937, 0.1732, 0.5646], ["O", 0.1924, 0.3361, 0.3544], ["Zn", 0.2327, 0.716, 0.1918], ["O", 0.3967, 0.9983, 0.6801], ["O", 0.9833, 0.4062, 0.3081], ["O", 0.9679, 0.5987, 0.0373], ["Hf", 0.8646, 0.8752, 0.8349], ["N", 0.3305, 0.3431, 0.8649], ["O", 0.4249, 0.2082, 0.4169], ["Zn", 0.127, 0.1479, 0.1599], ["Zn", 0.728, 0.7823, 0.6568], ["O", 0.336, 0.641, 0.3734], ["Zn", 0.4808, 0.0508, 0.3917], ["Hf", 0.6421, 0.4268, 0.1338], ["O", 0.4997, 0.4512, 0.0343], ["Zn", 0.9489, 0.8983, 0.5707], ["O", 0.1856, 0.9434, 0.8674], ["Zn", 0.0364, 0.5785, 0.5694], ["O", 0.7269, 0.073, 0.0849], ["N", 0.9519, 0.6948, 0.3499], ["O", 0.776, 0.347, 0.4306], ["Zn", 0.4326, 0.6839, 0.8142], ["O", 0.1687, 0.1271, 0.6909], ["N", 0.5173, 0.7289, 0.9395], ["O", 0.8091, 0.3005, 0.6848], ["O", 0.0898, 0.8607, 0.6567], ["Zn", 0.1287, 0.5768, 0.0706], ["Zn", 0.7809, 0.5969, 0.8643], ["Zn", 0.6852, 0.6615, 0.2679], ["O", 0.0996, 0.0169, 0.0721], ["N", 0.295, 0.8668, 0.5206], ["O", 0.8079, 0.1699, 0.3264], ["Zn", 0.9691, 0.9667, 0.1206], ["Zn", 0.41, 0.5264, 0.1327], ["Zn", 0.0054, 0.5401, 0.8972], ["O", 0.2667, 0.1276, 0.2311], ["N", 0.0205, 0.933, 0.4441], ["Zn", 0.8295, 0.5879, 0.0897], ["Zn", 0.9042, 0.1478, 0.8428], ["Zn", 0.2178, 0.7641, 0.6108], ["Zn", 0.5183, 0.8816, 0.2305], ["O", 0.914, 0.5147, 0.5296], ["O", 0.5923, 0.3181, 0.525], ["Zn", 0.3898, 0.0652, 0.0248], ["Zn", 0.8678, 0.3624, 0.5566], ["Zn", 0.6333, 0.0069, 0.6207], ["Zn", 0.0808, 0.0549, 0.9222], ["O", 0.7014, 0.5519, 0.9909], ["O", 0.1517, 0.5167, 0.462], ["Zn", 0.5693, 0.1868, 0.1598], ["O", 0.6974, 0.1159, 0.5236], ["Zn", 0.0271, 0.2753, 0.995], ["N", 0.9646, 0.015, 0.8234], ["Zn", 0.6137, 0.8213, 0.848], ["Zn", 0.0045, 0.756, 0.0059], ["O", 0.6484, 0.2863, 0.0579], ["Zn", 0.6068, 0.7889, 0.4627], ["Zn", 0.29, 0.9668, 0.2174], ["Zn", 0.44, 0.5712, 0.5194], ["N", 0.3682, 0.4511, 0.5965], ["O", 0.3495, 0.7867, 0.7387], ["Zn", 0.3888, 0.4378, 0.7485], ["O", 0.3727, 0.2206, 0.6742], ["N", 0.8883, 0.264, 0.9321], ["Zn", 0.0893, 0.9864, 0.7375], ["O", 0.741, 0.5628, 0.3747], ["Zn", 0.209, 0.8918, 0.0163], ["N", 0.1581, 0.5542, 0.2201], ["Zn", 0.4377, 0.3264, 0.972], ["O", 0.5912, 0.864, 0.6969], ["O", 0.745, 0.7511, 0.5164], ["N", 0.1431, 0.6297, 0.6562], ["Zn", 0.9431, 0.2411, 0.3457], ["O", 0.575, 0.7563, 0.3202], ["N", 0.8551, 0.9393, 0.2186], ["O", 0.7256, 0.9163, 0.9123], ["Zn", 0.0676, 0.7193, 0.7472]]}, "run_times": ["r²SCAN and HSE06 on the channel's crystal in our DFT code (8 atoms): 44 s on 16 vCPUs (Intel Xeon).", "melt, quench and vibrations of the glass with PET-MAD, 6 runs (140 atoms): 2,527 to 3,465 s each on 4 vCPUs (AMD EPYC).", "r²SCAN relaxation of the glass in our DFT code, 6 runs (140 atoms): 494 to 1,724 s each on 16 vCPUs (AMD EPYC, Intel Xeon).", "levels of the glass in our DFT code, once with HSE06 and twice with dielectric-dependent PBE0, 6 runs (140 atoms): 813 to 2,065 s each on 16 vCPUs (AMD EPYC, Intel Xeon).", "melt and quench of the insulator on the channel with PET-MAD, 10 runs (273 atoms): 650 to 1,771 s each on 16 vCPUs (AMD EPYC, Intel Xeon).", "r²SCAN relaxation of the stack in our DFT code, 10 runs (273 atoms): 376 to 1,138 s each on 16 vCPUs (Intel Xeon)."]}